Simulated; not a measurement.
{"formula": "SrPd4Ga6", "space_group": "P-6m2", "property": "plasma frequency and Fermi velocity", "method": {"name": "r²SCAN", "program": "The DFT code and BoltzTraP2 26.3.1", "known_error": "In our tests on 28 metals, its plasma frequencies missed the measured ones by 13% in the median and were mostly too high, most of all in the magnets Fe and FeSn, at 1.7 and 2.6 times the measured."}, "notes": ["BoltzTraP2 interpolated the bands from 108 irreducible k-points. The sums over the Fermi surface are at 300 K, without spin–orbit coupling. The plasma frequency is Drude's, unscreened. All electrons are taken to have one mean free path λ, which isn't calculated. Correlations that make electrons heavier are left out."], "values": {"plasma_frequency_eV": 5.12, "rms_fermi_velocity_1e5_m_per_s": 7.82, "resistivity_times_mean_free_path_1e-16_ohm_m2": 15.4, "lowest_plasma_frequency_eV": 4.01, "highest_plasma_frequency_eV": 6.83, "resistivity_times_mean_free_path_along_best_axis_1e-16_ohm_m2": 9.4, "resistivity_times_mean_free_path_along_worst_axis_1e-16_ohm_m2": 22.6}, "structure": {"cell": {"a": 7.329, "c": 4.107}, "sites": [["Sr", "1a", 0, 0, 0], ["Pd", "1c", "1/3", "2/3", 0], ["Pd", "3k", 0.7949, 0.2051, 0.5], ["Ga", "3j", 0.5352, 0.4648, 0], ["Ga", "3k", 0.2007, 0.7993, 0.5]], "relaxed_in": "r²SCAN", "starting_structure": "a calculated one from the Alexandria database"}, "ground_state": {"method": "r²SCAN", "program": "dft", "energy_above_hull_meV_per_atom": 49, "magnetic_order": "none"}, "notes_on_the_results": {"notes": ["The plasma frequency is 4.01 eV in the ab plane and 6.83 along c, with a root mean square of 5.12. On their own k-mesh, these sums have 0.29 states per eV and atom at the Fermi level.", "The resistivity times λ is 22.6 × 10⁻¹⁶ Ω m² in the ab plane and 9.40 along c, with a harmonic mean of 15.4."]}, "run_times": {"this_property": ["r²SCAN single point with band energies (11 atoms, 270 k-points, bands at 48 k-points): 36 s on 4 vCPUs (AMD EPYC).", "r²SCAN single point with band energies, 2 runs (11 atoms, 270 k-points): 16 s (bands at 108 k-points) and 42 s (bands at 320 k-points) on 16 vCPUs (AMD EPYC).", "BoltzTraP2, band interpolation and Boltzmann transport, 2 runs (11 atoms, 6 bands): 9 s (108 irreducible k-points) and 10 s (48 irreducible k-points) on 4 vCPUs (AMD EPYC).", "Together these used 19 vCPU-minutes."]}}